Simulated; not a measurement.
{"formula": "CoSeO3·H2O", "space_group": "P2_1/c", "property": "altermagnetism and spin splitting", "method": {"name": "r²SCAN+U+rVV10 (U = 2.3 eV on Co)", "program": "dft", "known_error": "Its classing of a given order agreed with a second analysis for all 137 antiferromagnets in our tests, so it is as sure as the calculated order and structure."}, "notes": ["These values belong to the calculated collinear order, which may well not be the real one, and another order would have others.", "The remaining notes are on the crystal's structure and ground state.", "In our tests on oxides, the gap in r²SCAN with a U missed measured ones by 0.5 eV on average, and was about as often too wide as too narrow.", "r²SCAN+U+rVV10 can choose the wrong magnetic order, or give one to a crystal that really has none."], "caution": "Some of these results are doubtful; see the notes after them.", "values": {"is_altermagnet": false, "largest_spin_moment_within_a_sphere_μB": 2.6, "best_other_order_less_best_altermagnet_meV_per_magnetic_atom": -0.1}, "structure": {"cell": {"a": 5.657, "b": 4.761, "c": 13.16, "beta": 103.16}, "sites": [["Co", "4e", 0.2383, 0.1829, 0.2315], ["H", "4e", 0.0255, 0.7093, 0.612], ["H", "4e", 0.3015, 0.7348, 0.1279], ["Se", "4e", 0.3317, 0.7316, 0.9016], ["O", "4e", 0.0676, 0.5859, 0.827], ["O", "4e", 0.1789, 0.6163, 0.6118], ["O", "4e", 0.309, 0.0708, 0.8696], ["O", "4e", 0.4836, 0.0865, 0.6747]], "relaxed_in": "r²SCAN+U+rVV10 (U = 2.3 eV on Co)", "starting_structure": "a calculated one from the Materials Project"}, "ground_state": {"method": "r²SCAN+U+rVV10", "program": "dft", "energy_above_hull_meV_per_atom": 8, "magnetic_order": "antiferromagnetic"}, "notes_on_the_results": {"notes": ["In the calculated order, spins are opposed in all of the Co–Co pairs at 3.71 Å and in all at 3.74 Å. The real crystal's pattern can be another.", "It isn't an altermagnet, since an inversion takes one spin's atoms to the other's, which makes the two spins' bands the same at every k-point. Of the orders that were searched, the best altermagnet lies within 0.5 meV per Co of it, which is too close to rank. That compares the best order of each sort on the structure and k-points of the search's rougher runs, and so leaves out what each gains by relaxing. The two oppose about the same shares of the near pairs of spins, so a list of orders by those shares may show them as one."]}}